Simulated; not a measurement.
{"formula": "Ca2CuAg", "space_group": "Amm2", "property": "orbital make-up of the electronic states", "method": {"name": "r²SCAN, with Löwdin's projections of the states", "program": "our DFT code", "known_error": "In our tests on 61 crystals, our DFT code and VASP agreed within 0.05 eV on a centre and 1 point on a share nine times in ten, but another choice of orbitals often changes a share by 10 to 60% of itself, and typically moves a centre by 0.1 eV, or by 0.3 for an early metal's d and 0.7 for a metal's p."}, "notes": ["Our DFT code projects the states on free atoms' orbitals, made orthogonal by Löwdin's method, and our own script averages over energy, so counts and shares are approximate.", "A shell's centre is the mean energy of the middle 80% of its filled states, over all its element's atoms, and its marks are the means around their 10% and 90% points. Its count includes its share of the bonds, so a formally empty shell has one too.", "Energies are from the Fermi level, and states are counted down to −12 eV. A shell may have gaps between its marks, so its centre is a mean and needn't be a level. Weight in a distant band can pull a mark far out, and the centre too.", "Densities of states are of both spins, and are converged to about 5%, except beside narrow peaks and in dips. Those at the Fermi level are averaged over about 0.1 eV, so beside a steep edge they take in its tail.", "The empty d shell of Ca is projected on for the shares, and not for the counts.", "The d shell of Ca is wide enough to take in part of the neighbours' states, so its weight at the Fermi level can be too high."], "caution": "Some of these results are doubtful; see the notes after them.", "structure": {"cell": {"a": 4.427, "b": 4.153, "c": 10.998}, "sites": [["Ca", "2a", 0, 0, 0], ["Ca", "2b", 0.5, 0, 0.2842], ["Cu", "2a", 0, 0, 0.7085], ["Ag", "2b", 0.5, 0, 0.5769]], "relaxed_in": "r²SCAN", "starting_structure": "a calculated one from the Materials Project"}, "values": {"filled_shells": {"Cu 3d": {"electrons_per_atom": 9.9, "centre_eV": -2.83, "lower_mark_eV": -3.2, "upper_mark_eV": -2.6}, "Ag 4d": {"electrons_per_atom": 9.9, "centre_eV": -5.35, "lower_mark_eV": -5.6, "upper_mark_eV": -4.9}}, "states_at_the_fermi_level_per_eV_per_atom": 0.56, "mean_states_per_eV_per_atom_in_ranges_from_the_fermi_level": {"−1.5 to 0 eV": 0.35, "−0.3 to 0 eV": 0.46, "0 to 0.3 eV": 0.59, "0 to 1.5 eV": 0.78}, "shares_at_the_fermi_level_percent": {"Ca 3d": 47, "Cu 3d": 2, "Ag 4d": 1, "the rest": 49}, "states_at_the_fermi_level_per_eV_per_atom_of_its_element": {"Ca 3d": 0.53, "Cu 3d": 0.055, "Ag 4d": 0.031}}, "ground_state": {"method": "r²SCAN", "program": "our DFT code", "energy_above_hull_meV_per_atom": 20, "magnetic_order": "none"}, "notes_on_the_results": {"notes": ["Within 1.5 eV of the Fermi level the density of states, per eV and atom and averaged over about 0.1 eV, is highest (1.11) at the upper end of that range. Within 1.5 eV of the Fermi level it is lowest (0.20) at −1.20 eV.", "The rest of the states lies in shells that aren't named, such as most elements' outer s, or in no orbital, as between the atoms. At the Fermi level it is so large that the named shells are a poor description. Most metals' empty p shells aren't projected on, so their neighbours' counts and shares take in part of that weight."]}, "run_times": {"this_property": ["Our DFT code, r²SCAN single point with density of states, 2 runs (4 atoms, 648 k-points, 4,335-point k-mesh for the density of states): 22 to 28 s each on 16 vCPUs (AMD EPYC).", "Of these, the runs added for the analysis of the shells (methods run: r²SCAN) used 5.9 vCPU-minutes.", "Of these, the runs added for the analysis of the Fermi level (methods run: r²SCAN) used 7.5 vCPU-minutes.", "A calculation may also rest on runs that weren't added for it."]}}